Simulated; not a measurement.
{"compound": "Ti2(dmae)4(C2H4O2)2", "formula": "C20H48N4O8Ti2", "g_per_mol": 568.4, "ligands_with_charges_guessed_from_their_bond_lengths": {"dmae": "CN(C)CC[O-], bound 2 by 1 O, 2 by 1 N and 1 O", "C2H4O2": "[O-]CC[O-], bound by 2 O to 2 metal atoms"}, "crystal": "The start is a measured structure (at 213 K, Jones et al., 2001, doi:10.1039/b100411p; COD 7204071). As it's used here, it's in P-1 and is made of molecules, with 1 C20H48N4O8Ti2 in a primitive cell.", "method": "Plane-wave PAW DFT in VASP 6.6.1, at 520 eV, without spin–orbit coupling. rev-vdW-DF2 relaxed the crystal, with its cell and in its starting symmetry unless a mode at Γ proved clearly unstable, and the free molecule. r²SCAN-D4, r²SCAN+rVV10 and, in all but the dearest crystals, PBE0-D4 are single points on those structures. The compound is taken to stay this crystal and to evaporate whole: melting, other crystal forms, the loss of a ligand and decomposition weren't calculated, so a value doesn't show that it can be sublimed. Each molecule is in a cube that keeps it over 9 Å from its images, with a dipole correction. The crystal's k-mesh is 2×2×2 for its energies, in a primitive cell of 8.2×9.3×9.7 Å. PBE0's exact exchange is cut off at 7 Å in both phases. No other size of molecule was tried in the vapour. Every method shares rev-vdW-DF2's harmonic vibrations. The crystal has no thermal expansion or disorder, which overstates the entropy of sublimation and the pressure. The gas is ideal, with one conformer and any mirror image. Above its melting point the real pressure is the liquid's, which is lower. The vibrations come from finite differences, of 0.007 Å in the gas and 0.007 Å in the crystal, in a cell of 164 atoms at one k-point, with Phonopy and no dipole–dipole correction. Imaginary modes count as real, and none as under 8 cm⁻¹. By our own approximation, each group that can turn has a weak further spring, so that its entropy tends to a free rotor's and doesn't grow without limit.", "known_errors": ["In a check against measurements, rev-vdW-DF2 met our marks for enthalpies and temperatures, but missed our mark for changes between like compounds. They're mostly halides, carbonyls, cyclopentadienyls and β-diketonates, with no amide or alkoxide. Some vibrations, single points and gases' shapes were redone after its first scores.", "On 69 measured crystals the enthalpy's mean error was 13% in rev-vdW-DF2, 13% in r²SCAN-D4, 19% in r²SCAN+rVV10 and 11% in PBE0-D4, with biases of +8%, +3%, +17% and +3%. Part of that is the measurements', as two of one compound differ by 13% on average, in the 39 that have several. In rev-vdW-DF2 the change between 92 like pairs was off by 14 kJ/mol (81% of its mean size), with the right sign in 40 of the 53 changes of 10 kJ/mol or more.", "On 29, the kelvins at which a measured pressure is reached were off by 8%, 12%, 8% and 12%, in that order of methods, and the pressures by a mean 1.0, 1.6, 1.0 and 1.7 powers of ten. For the 16 metal-organics, hypothetical packings included, log10 of the calculated pressure over the measured one averaged +1.2, +1.9, +0.1 and +2.4, and 9 M(acac)3's entropies of sublimation were 12 to 20% too high, which r²SCAN+rVV10's high enthalpies offset.", "Hypothetical packings were off by 24% in 25 enthalpies and 15% in 6 temperatures, in rev-vdW-DF2. The worst temperature, ZrBr4's, was off by -44%.", "A second DFT program, our DFT code, repeated 44 early crystals' static energies on the same structures. It differed by a mean 1.5% in r²SCAN+rVV10, but was always lower in rev-vdW-DF2: by 4 to 7% for compounds with carbon, and by up to 18% for halides.", "In small crystals, 680 eV (six tested) or finer grids (five) moved the static energies by 0.6% at most. Another 3 Å on the least vacuum and the mesh's least repeat (eleven) moved them by up to 0.3%, or 2% in SbI3. A larger cell for the vibrations moved six crystals' entropies by up to 1.6%, and their lowest optical modes by up to 7%, but in 39 whose first cell had forces of over 0.04 eV/Å it moved the entropy by up to 6%, and in 17 of those a low mode by 10 to 58%. ", "For a random 30 early molecules of over 35 atoms, a longer search of the gas's shapes, from another seed, gained at most 0.6 kJ/mol (0.3% of the static energy). "], "spin": {"net_unpaired_electrons": "0", "about": "No other spin of the crystal's own molecule was calculated. The monomer's spin was chosen separately."}, "sublimation": [{"change": "Ti2(dmae)4(C2H4O2)2, crystal → Ti2(dmae)4(C2H4O2)2, gas", "static_energy_kJ_per_mol": {"rev-vdW-DF2": 176.2, "r²SCAN-D4": 159.5, "r²SCAN+rVV10": 190.7, "PBE0-D4": 142.5, "range": "48.2 kJ/mol, 29% of their mean size"}, "enthalpy_at_298_K_kJ_per_mol": {"rev-vdW-DF2": 171.6, "r²SCAN-D4": 154.9, "r²SCAN+rVV10": 186.1, "PBE0-D4": 137.9, "range": "48.2 kJ/mol, 30% of their mean size"}, "entropy_at_298_K_and_1_bar_J_per_mol_K": 261, "zero_point_change_kJ_per_mol": -3.5}, {"change": "1/2 Ti2(dmae)4(C2H4O2)2, crystal → TiC10H24N2O4 (the monomer), gas", "static_energy_kJ_per_mol": {"rev-vdW-DF2": 136.2, "r²SCAN-D4": 130.9, "r²SCAN+rVV10": 148.1, "PBE0-D4": 122.9, "range": "25.2 kJ/mol, 19% of their mean size"}, "enthalpy_at_298_K_kJ_per_mol": {"rev-vdW-DF2": 132.3, "r²SCAN-D4": 127.1, "r²SCAN+rVV10": 144.3, "PBE0-D4": 119.1, "range": "25.2 kJ/mol, 19% of their mean size"}, "entropy_at_298_K_and_1_bar_J_per_mol_K": 217, "zero_point_change_kJ_per_mol": -1.8}], "vapour_pressure_over_the_crystal": {"°C": [25, 175, 225, 275], "log10_Pa": {"r²SCAN-D4": [-5.9, 1.5, 3.0, 4.2], "r²SCAN+rVV10": [-8.9, -0.5, 1.1, 2.5], "PBE0-D4": [-4.5, 2.7, 4.2, 5.5]}, "K_at_which_it_is_133_Pa_(1_Torr)": {"rev-vdW-DF2": 489, "r²SCAN-D4": 468, "r²SCAN+rVV10": 535, "PBE0-D4": 430, "range": "105 K, 22% of their mean size"}, "share_of_the_molecules_there": {"Ti2(dmae)4(C2H4O2)2": {"rev-vdW-DF2": 0.012, "r²SCAN-D4": 0.13, "r²SCAN+rVV10": 0.015, "PBE0-D4": 0.49}, "TiC10H24N2O4 (the monomer)": {"rev-vdW-DF2": 0.99, "r²SCAN-D4": 0.87, "r²SCAN+rVV10": 0.98, "PBE0-D4": 0.51}}}, "parts_of_the_first_static_energy_kJ_per_mol": {"parting_the_rigid_molecules_in_rev-vdW-DF2": 206.0, "their_relaxing_in_the_gas_in_rev-vdW-DF2": -29.8, "the_D4_term_of_r²SCAN-D4": 102.1, "the_D4_term_of_PBE0-D4": 157.8}, "in_rev-vdW-DF2": {"mean_bonds_Å": {"measured": {"Ti–O": 1.916, "Ti–N": 2.409, "Ti to Ti (bridged, and perhaps no bond)": 3.302}, "relaxed_crystal": {"Ti–O": 1.939, "Ti–N": 2.438, "Ti to Ti (bridged, and perhaps no bond)": 3.318}, "gas": {"Ti–O": 1.938, "Ti–N": 2.454, "Ti to Ti (bridged, and perhaps no bond)": 3.32}}, "crystal": {"density_g_per_cm3": 1.391, "short_contacts_between_molecules_Å": {"O···H": 2.48, "C···H": 2.81, "H···H": 2.26, "Ti···C": 4.36}, "lowest_optical_modes_at_Γ_cm-1": "34 52 54 56 64 65 70 76 84 88 91 98", "space_group": "P-1", "hall_symbol": "-P 1", "cell_Å_and_degrees": [8.189, 9.336, 9.697, 104.071, 105.332, 97.436], "fractional_sites": "Ti 0.4726 0.5214 0.1668; O 0.3527 0.6773 0.1718; O 0.2972 0.3673 0.1661; O 0.5946 0.5945 0.3698; O 0.3768 0.3996 0.9417; N 0.1460 0.9651 0.3569; N 0.6688 0.3512 0.2144; C 0.2524 0.0228 0.5138; C 0.0782 0.0873 0.3074; C 0.2745 0.7431 0.2780; C 0.1654 0.2921 0.0298; C 0.7081 0.5264 0.4585; C 0.2424 0.8964 0.2607; C 0.2472 0.2669 0.9033; C 0.8397 0.4092 0.2028; C 0.6064 0.1930 0.1214; C 0.6803 0.3614 0.3714; H 0.1728 0.0700 0.5818; H 0.3641 0.1140 0.5315; H 0.3015 0.9314 0.5541; H 0.0079 0.1392 0.3823; H 0.9868 0.0422 0.1932; H 0.1817 0.1774 0.3074; H 0.3597 0.7548 0.3915; H 0.1492 0.6689 0.2618; H 0.0674 0.3625 0.0088; H 0.0989 0.1836 0.0358; H 0.6828 0.5364 0.5666; H 0.8435 0.5862 0.4840; H 0.3691 0.9722 0.2809; H 0.1665 0.8792 0.1433; H 0.3079 0.1672 0.8960; H 0.1504 0.2496 0.7937; H 0.8266 0.3993 0.0851; H 0.9359 0.3443 0.2451; H 0.8865 0.5285 0.2683; H 0.5966 0.1874 0.0048; H 0.4787 0.1501 0.1294; H 0.6967 0.1216 0.1599; H 0.7851 0.3078 0.4219; H 0.5556 0.3000 0.3711"}, "gas": {"Ti2(dmae)4(C2H4O2)2": {"search": "The learned potential OrbMol-v2 relaxed 88 shaken starts, with any groups turned, and no other isomer tried. DFT relaxed the shape that it has in the crystal's start, and the potential's lowest. The second ended lower, by 25.9 kJ/mol.", "ligand_atoms_at_bonding_distance": "Ti has 1 N and 5 O (×2)", "dipole_D": 0.89, "symmetry_within_0.3_Å": {"symmetry_number": 1, "is_chiral": true}, "lowest_modes_cm-1": "20 26 37 47 49 57 59 67 73 77 79 87", "structure_Å": "Ti 1.267 0.509 -0.965; Ti -0.494 -0.378 1.706; O 2.006 -1.142 -1.350; O -1.172 1.241 2.262; O 0.191 0.784 -2.489; O 0.627 -0.820 3.161; O 2.817 1.450 -1.413; O -2.091 -1.270 2.108; O -0.609 -0.037 -0.269; O 1.372 0.236 1.022; N 0.893 -2.720 -3.631; N -3.602 2.332 1.013; N 0.796 2.861 -0.452; N -0.131 -2.725 1.086; C 0.881 -1.836 -4.790; C 0.335 -4.022 -3.963; C -4.232 3.459 0.345; C -4.492 1.180 1.059; C 2.787 -1.581 -2.439; C -2.284 1.639 3.030; C -1.062 0.123 -2.565; C 1.860 -0.141 3.284; C 2.984 2.842 -1.539; C -2.308 -2.660 2.195; C 2.225 -2.860 -3.052; C -3.103 2.719 2.327; C -1.696 0.144 -1.171; C 2.472 -0.024 1.884; C 1.280 3.227 0.891; C -0.610 3.271 -0.584; C -0.645 -3.037 -0.260; C 1.261 -3.191 1.188; C 1.609 3.499 -1.506; C -0.956 -3.363 2.131; H -0.137 -1.795 -5.206; H 1.569 -2.188 -5.596; H 1.166 -0.816 -4.500; H -0.693 -3.902 -4.338; H 0.305 -4.655 -3.063; H 0.926 -4.559 -4.743; H -4.531 3.170 -0.674; H -5.142 3.824 0.879; H -3.522 4.297 0.274; H -5.391 1.364 1.695; H -4.841 0.952 0.040; H -3.962 0.298 1.444; H 3.815 -1.799 -2.088; H 2.875 -0.780 -3.198; H -2.908 0.753 3.256; H -1.938 2.053 3.998; H -0.898 -0.925 -2.885; H -1.715 0.623 -3.306; H 1.689 0.873 3.703; H 2.537 -0.685 3.970; H 3.492 3.085 -2.491; H 3.634 3.217 -0.722; H -2.815 -2.911 3.146; H -2.978 -2.987 1.375; H 2.961 -3.226 -3.814; H 2.169 -3.628 -2.261; H -2.472 3.615 2.194; H -3.940 3.006 3.014; H -2.205 1.098 -0.948; H -2.438 -0.669 -1.052; H 2.972 -0.960 1.577; H 3.214 0.794 1.826; H 0.641 2.745 1.643; H 1.247 4.328 1.028; H 2.313 2.884 1.031; H -0.966 3.015 -1.591; H -0.715 4.366 -0.433; H -1.221 2.744 0.162; H -0.013 -2.554 -1.017; H -0.644 -4.135 -0.427; H -1.673 -2.668 -0.370; H 1.863 -2.679 0.425; H 1.645 -2.955 2.190; H 1.321 -4.287 1.025; H 1.679 4.597 -1.350; H 1.097 3.310 -2.463; H -1.069 -4.452 1.944; H -0.429 -3.220 3.087"}, "TiC10H24N2O4 (the monomer)": {"search": "The learned potential OrbMol-v2 relaxed 88 shaken starts, with its groups turned and its ligands swung about the metal. DFT relaxed the shape that it has in the crystal's start, and the potential's lowest. The second ended lower, by 46.4 kJ/mol.", "net_unpaired_electrons": 0, "ligand_atoms_at_bonding_distance": "Ti has 2 N and 4 O", "dipole_D": 2.55, "symmetry_within_0.3_Å": {"symmetry_number": 1, "is_chiral": true}, "lowest_modes_cm-1": "40 61 83 93 105 131 142 155 177 191 204 212", "structure_Å": "Ti -0.057 -0.345 -0.024; O -1.158 -1.626 0.818; O 0.295 -1.827 -1.144; O 1.383 0.079 1.120; O -1.098 0.869 -1.020; N 1.717 0.510 -1.467; N -1.283 0.976 1.595; C 1.262 1.113 -2.727; C 2.716 -0.532 -1.758; C -1.380 -2.853 0.146; C -0.130 -3.099 -0.701; C 2.486 0.896 0.815; C -2.263 1.524 -0.567; C 2.274 1.530 -0.560; C -0.631 2.282 1.769; C -1.463 0.341 2.907; C -2.562 1.101 0.874; H 0.785 0.335 -3.340; H 2.112 1.549 -3.290; H 0.517 1.888 -2.514; H 3.619 -0.085 -2.220; H 2.272 -1.267 -2.438; H 2.998 -1.058 -0.837; H -2.274 -2.763 -0.505; H -1.562 -3.668 0.872; H 0.664 -3.568 -0.084; H -0.336 -3.766 -1.561; H 3.419 0.297 0.835; H 2.609 1.697 1.572; H -3.126 1.273 -1.213; H -2.119 2.621 -0.636; H 1.528 2.339 -0.485; H 3.214 1.966 -0.960; H -1.272 2.971 2.355; H -0.422 2.738 0.792; H 0.318 2.135 2.301; H -1.937 -0.637 2.768; H -2.081 0.973 3.574; H -0.474 0.191 3.365; H -3.248 1.818 1.374; H -3.026 0.104 0.882"}}}, "run_times": ["r²SCAN single point on a molecule, to choose its spin, in VASP (82 atoms): 123 s on 32 vCPUs (AMD EPYC).", "rev-vdW-DF2 relaxation of a crystal and its cell in VASP (82 atoms): 861 s on 16 vCPUs (Intel Xeon).", "rev-vdW-DF2 force constants of a crystal by finite differences in VASP, 3 runs (164 atoms): 4,030 to 5,260 s each on 16 vCPUs (Intel Xeon).", "phonons and free energies from the force constants, in Phonopy (82 atoms): 4 s on 4 vCPUs (Intel Xeon).", "single points on a crystal, up to r²SCAN+rVV10, in VASP (82 atoms): 269 s on 16 vCPUs (AMD EPYC).", "single points on a crystal, up to PBE0, in VASP (82 atoms): 2,182 s on 16 vCPUs (Intel Xeon).", "rev-vdW-DF2 single point on a molecule in its crystal's shape, in VASP (82 atoms): 272 s on 32 vCPUs (AMD EPYC).", "a search of a molecule's shapes, with the learned potential OrbMol-v2, 3 runs (41 to 82 atoms): 432 to 1,300 s each on 8 vCPUs (AMD EPYC).", "rev-vdW-DF2 relaxation of a molecule in VASP, 2 runs (82 atoms): 1,052 to 2,136 s each on 32 vCPUs (AMD EPYC, Intel Xeon).", "rev-vdW-DF2 force constants of a molecule by finite differences in VASP, 21 runs (82 atoms): 1,602 to 2,653 s each on 32 vCPUs (AMD EPYC, Intel Xeon).", "single points on a molecule, up to r²SCAN+rVV10, in VASP (82 atoms): 449 s on 32 vCPUs (Intel Xeon).", "single points on a molecule, up to PBE0, in VASP (82 atoms): 2,276 s on 32 vCPUs (AMD EPYC).", "r²SCAN single point on a molecule, to choose its spin, in VASP (41 atoms): 79 s on 16 vCPUs (Intel Xeon).", "rev-vdW-DF2 relaxation of a molecule in VASP, 2 runs (41 atoms): 858 to 3,831 s each on 16 vCPUs (Intel Xeon).", "rev-vdW-DF2 force constants of a molecule by finite differences in VASP, 6 runs (41 atoms): 1,754 to 1,979 s each on 16 vCPUs (AMD EPYC, Intel Xeon).", "single points on a molecule, up to r²SCAN+rVV10, in VASP (41 atoms): 464 s on 16 vCPUs (AMD EPYC).", "single points on a molecule, up to PBE0, in VASP (41 atoms): 387 s on 16 vCPUs (Intel Xeon)."]}